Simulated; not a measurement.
{"formula": "MgNb4VO12", "space_group": "P1", "property": "orbital make-up of the electronic states", "method": {"name": "r²SCAN+U (U = 1 eV on V), with Löwdin's projections of the states", "program": "our DFT code", "known_error": "In our tests on eleven compounds of Cr to Ni, VASP's U, which acts on other orbitals than our DFT code's, gave the d states 1 to 9 points more of the valence edge, in one made the lowest empty state another band's, and moved the d states' centre up by up to 0.4 eV and the anion's p down by up to 0.6 in the five where those were compared, while another choice of orbitals often changes a share by 10 to 60% of itself."}, "notes": ["Our DFT code projects the states on free atoms' orbitals, made orthogonal by Löwdin's method, and our own script averages over energy, so counts and shares are approximate.", "A shell's centre is the mean energy of the middle 80% of its filled states, over all its element's atoms, and its marks are the means around their 10% and 90% points. Its count includes its share of the bonds, so a formally empty shell has one too.", "What a shell has below the lowest energy that is counted, as in the 2s bands of N, O and F, is left out, so its count can be short.", "Energies are from the valence-band top, and states are counted down to −12 eV. A shell may have gaps between its marks, so its centre is a mean and needn't be a level. Weight in a distant band can pull a mark far out, and the centre too.", "The U lowers the filled states of the shell that it acts on and raises the empty ones, so these figures depend on its size.", "The shares of the highest filled and the lowest empty state are means over any states that are degenerate with them. Those within 0.3 eV can differ, since a flatter band nearby can outweigh that state.", "The rest of the states lies in shells that aren't named, such as most elements' outer s, or in no orbital, as between the atoms. Most metals' empty p shells aren't projected on, so their neighbours' counts and shares take in part of that weight.", "The remaining notes are on the crystal's structure and ground state.", "In our tests on oxides, the gap in r²SCAN with a U missed measured ones by 0.5 eV on average, and was about as often too wide as too narrow.", "r²SCAN+U can choose the wrong magnetic order, or give one to a crystal that really has none."], "caution": "The crystal's structure or ground state is in some doubt; see the notes after the results.", "structure": {"cell": {"a": 5.144, "b": 5.516, "c": 7.707, "alpha": 84.37, "beta": 89.74, "gamma": 89.84}, "sites": [["Mg", "1a", 0, 0.0004, -0.0003], ["Nb", "1a", 0.0062, 0.4387, 0.7104], ["Nb", "1a", 0.0103, 0.4079, 0.2345], ["Nb", "1a", 0.5074, 0.9383, 0.7113], ["Nb", "1a", 0.5068, 0.9095, 0.2382], ["V", "1a", 0.5098, 0.5132, 0.0121], ["O", "1a", 0.118, 0.3952, 0.4576], ["O", "1a", 0.1957, 0.0817, 0.7796], ["O", "1a", 0.1991, 0.7046, 0.1333], ["O", "1a", 0.3088, 0.1957, 0.1355], ["O", "1a", 0.3182, 0.5809, 0.7799], ["O", "1a", 0.3958, 0.8981, 0.4614], ["O", "1a", 0.6402, 0.8704, 0.956], ["O", "1a", 0.6855, 0.5759, 0.2507], ["O", "1a", 0.7042, 0.2056, 0.6575], ["O", "1a", 0.8116, 0.7074, 0.6532], ["O", "1a", 0.8262, 0.0775, 0.2429], ["O", "1a", 0.8781, 0.3741, 0.9553]], "relaxed_in": "r²SCAN+U (U = 1 eV on V)", "starting_structure": "a calculated one from the Materials Project"}, "values": {"filled_shells": {"Nb 4d": {"electrons_per_atom": 2.5, "centre_eV": -6.03, "lower_mark_eV": -7.5, "upper_mark_eV": -3.8}, "V 3d": {"electrons_per_atom": 3.4, "centre_eV": -1.29, "lower_mark_eV": -5.8, "upper_mark_eV": 0.0}, "O 2p": {"electrons_per_atom": 4.9, "centre_eV": -4.8, "lower_mark_eV": -7.0, "upper_mark_eV": -3.1}}, "shares_within_0.3_eV_of_the_valence_band_top_percent": {"V 3d": 77, "O 2p": 12, "Nb 4d": 9, "the rest": 2}, "shares_within_0.3_eV_of_the_conduction_band_bottom_percent": {"Nb 4d": 79, "O 2p": 11, "V 3d": 9, "the rest": 2}, "shares_of_the_highest_filled_state_percent": {"V 3d": 73, "O 2p": 14, "Nb 4d": 11, "the rest": 2}, "shares_of_the_lowest_empty_state_percent": {"Nb 4d": 80, "V 3d": 12, "O 2p": 7, "the rest": 1}}, "ground_state": {"method": "r²SCAN+U", "program": "our DFT code", "energy_above_hull_meV_per_atom": 65, "magnetic_order": "antiferromagnetic"}, "notes_on_the_results": {"notes": ["The remaining notes are on the crystal's structure and ground state.", "Learned potentials relaxed some other structures of this formula and put them higher, and DFT didn't calculate them, so one may still be lower."]}, "run_times": {"this_property": ["Our DFT code, r²SCAN+U single point with density of states (36 atoms, 4×4×4 k-mesh, 8×8×8 k-mesh for the density of states, spin-polarised): 11 min on 16 vCPUs (AMD EPYC)."]}}